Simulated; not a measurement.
{"formula": "BiZnO2F", "space_group": "P4mm", "property": "phonon spectrum", "method": {"name": "harmonic phonons by finite displacements in r²SCAN+rVV10", "program": "The DFT code for the forces and phonopy 4.13 for the interpolation, with our own scripts for the force constants and sums", "known_error": "In our tests of r²SCAN on insulators without moments, the highest optical frequency at Γ, without any longitudinal shift, was typically 1.3% from the measured one (91 crystals) and the entropy at 298 K 1.2% (62), with nine in ten within about 6 and 4%, but one soft polar mode was 30% too low."}, "notes": ["The force constants are from frozen waves at 7 distinct wavevectors, on a superlattice that is at least 10 Å across.", "The LO–TO splitting is from Born charges and ε∞ found by perturbation theory with r²SCAN.", "The optical frequencies at Γ are without the shift of the longitudinal modes.", "The sums over the modes are given whether or not the crystal survives to each temperature, and leave out anharmonicity and thermal expansion.", "An instability between the calculated wavevectors could be missed, as could a weak one to a uniform strain.", "The Debye temperature is that of a Debye spectrum with the same mean frequency, and can lie far from the usual one, which rests on the sound waves.", "The dispersion's lines are in the reciprocal axes of the conventional cell, and run from Γ up to the wave that doubles the primitive cell. A point with * is interpolated, which is least sure for the lowest branches, and can make a real mode imaginary. At ζ = 0 the longitudinal modes have their shift for that direction.", "The vibrations are calculated without spin–orbit coupling, which can shift them with such heavy atoms.", "The remaining notes are on the crystal's structure and ground state.", "The gap of an oxide of Zn, Cd, In or tetravalent Sn in r²SCAN+rVV10 is often half the real one.", "With spin–orbit coupling a gap in r²SCAN+rVV10 is usually too narrow, so it needn't be nearer the real one than the gap without."], "caution": "Some of these results are doubtful; see the notes after them.", "values": {"has_imaginary_modes": false, "highest_frequency_cm-1": 622, "optical_frequencies_at_gamma_cm-1": [99, 99, 158, 158, 194, 337, 349, 349, 371, 474, 544, 544], "highest_longitudinal_frequency_at_gamma_cm-1": 556, "frequencies_at_zone_boundary_cm-1": {"Z": [32, 32, 81, 113, 113, 150, 150, 179, 339, 350, 350, 457, 502, 545, 545], "R": [57, 73, 98, 113, 140, 152, 190, 232, 319, 406, 420, 424, 508, 509, 543], "X": [73, 78, 103, 124, 143, 158, 185, 226, 315, 403, 416, 422, 509, 535, 542], "A": [75, 75, 128, 142, 142, 158, 228, 241, 241, 274, 328, 328, 406, 576, 619], "M": [92, 92, 121, 126, 126, 166, 228, 242, 242, 274, 334, 334, 405, 588, 622]}, "dispersion_cm-1": {"(ζ, 0, 0)": {"ζ = 0": [0, 0, 0, 99, 149, 158, 173, 194, 337, 349, 371, 474, 544, 544, 556], "ζ = 1/8*": [13, 32, 47, 100, 157, 158, 172, 193, 332, 357, 372, 468, 541, 544, 554], "ζ = 1/4*": [35, 57, 84, 106, 158, 158, 181, 199, 323, 378, 378, 452, 532, 544, 547], "ζ = 3/8*": [61, 70, 102, 118, 149, 158, 183, 217, 317, 389, 406, 432, 519, 538, 544], "ζ = 1/2": [73, 78, 103, 124, 143, 158, 185, 226, 315, 403, 416, 422, 509, 535, 542]}, "(ζ, ζ, 0)": {"ζ = 0": [0, 0, 0, 99, 149, 158, 173, 194, 337, 349, 371, 474, 544, 544, 556], "ζ = 1/8*": [20, 22, 70, 102, 152, 171, 174, 194, 315, 354, 372, 462, 525, 556, 564], "ζ = 1/4*": [48, 53, 98, 105, 152, 171, 202, 213, 286, 339, 369, 434, 461, 570, 591], "ζ = 3/8*": [81, 86, 102, 112, 145, 163, 229, 235, 255, 310, 351, 367, 411, 583, 614], "ζ = 1/2": [92, 92, 121, 126, 126, 166, 228, 242, 242, 274, 334, 334, 405, 588, 622]}, "(0, 0, ζ)": {"ζ = 0": [0, 0, 0, 99, 99, 158, 158, 194, 337, 349, 349, 458, 499, 544, 544], "ζ = 1/8*": [13, 13, 31, 101, 101, 157, 157, 193, 337, 349, 349, 457, 499, 544, 544], "ζ = 1/4*": [23, 23, 57, 105, 105, 154, 154, 189, 338, 350, 350, 457, 500, 544, 544], "ζ = 3/8*": [29, 29, 74, 111, 111, 151, 151, 183, 339, 350, 350, 457, 501, 545, 545], "ζ = 1/2": [32, 32, 81, 113, 113, 150, 150, 179, 339, 350, 350, 457, 502, 545, 545]}}, "density_of_states": {"bin_width_cm-1": 40, "percent_of_modes": [1, 11, 11, 13, 9, 7, 1, 5, 6, 7, 7, 3, 4, 7, 5, 2]}, "mean_frequency_cm-1": 273, "mean_frequency_by_element_cm-1": {"Bi": 112, "Zn": 198, "O": 421, "F": 214}, "debye_temperature_of_the_mean_frequency_K": 524, "widest_gap_cm-1": 0, "zero_point_energy_meV_per_atom": 50.8, "vibrational_free_energy_meV_per_atom": {"50 K": 50, "100 K": 47, "200 K": 33, "298 K": 10, "600 K": -99, "1000 K": -301}, "vibrational_entropy_J_per_K_mol_atoms": {"50 K": 2.9, "100 K": 8.5, "200 K": 18.5, "298 K": 26.3, "600 K": 42.1, "1000 K": 54.5}, "isochoric_heat_capacity_J_per_K_mol_atoms": {"50 K": 5.4, "100 K": 11.0, "200 K": 17.8, "298 K": 20.9, "600 K": 23.8, "1000 K": 24.5}, "isochoric_specific_heat_at_298_K_J_per_g_K": 0.322, "mean_on_site_force_constant_N_per_m": {"Bi": 230, "Zn": 186, "O": 183, "F": 72}, "rms_displacement_along_one_axis_at_298_K_Å": {"Bi": 0.087, "Zn": 0.089, "O": 0.096, "F": 0.148}, "rms_displacement_along_one_axis_at_0_K_Å": {"Bi": 0.032, "Zn": 0.041, "O": 0.056, "F": 0.076}, "rms_displacement_by_axis_at_298_K_Å": {"Bi": {"c": 0.092, "perpendicular to c": 0.084}, "Zn": {"c": 0.093, "perpendicular to c": 0.087}, "O": {"c": 0.115, "perpendicular to c": 0.085}, "F": {"c": 0.096, "perpendicular to c": 0.168}}}, "structure": {"cell": {"a": 3.814, "c": 4.858}, "sites": [["Bi", "1a", 0, 0, 0], ["Zn", "1b", 0.5, 0.5, 0.3815], ["O", "2c", 0.5, 0, 0.2386], ["F", "1b", 0.5, 0.5, 0.7811]], "relaxed_in": "r²SCAN+rVV10", "starting_structure": "a calculated one from the Open Quantum Materials Database"}, "ground_state": {"method": "r²SCAN+rVV10", "program": "dft", "energy_above_hull_meV_per_atom": 36, "magnetic_order": "none"}, "notes_on_the_results": {"notes": ["The zone's boundary is listed only where a wave doubles the cell. The softest mode there has 77% of its kinetic energy on Bi and 16% on Zn, and moves the atoms mostly perpendicular to c. Bi moves furthest.", "The spectrum has no gap wider than 6 cm⁻¹.", "The displacements are rough, since they rest on long waves that slide layers, chains or molecules past one another."]}, "run_times": {"this_property": ["r²SCAN+rVV10 single point, 9 runs (5 atoms, 432 k-points): 12 to 19 s each on 4 vCPUs (AMD EPYC), summing to 2.5 min.", "r²SCAN+rVV10 single point, 29 runs: from 6 s to 28 s (both of those: 10 atoms, 216 k-points) on 16 vCPUs, summing to 5.7 min.", "r²SCAN DFPT permittivity and Born charges with their ground state (5 atoms, 192 k-points, further k-points of its own for the field's response): 15 s on 4 vCPUs (AMD EPYC).", "phonopy, phonon spectrum and thermal properties from given force constants (5 atoms): 1 s on 4 vCPUs (AMD EPYC).", "phonopy, phonon density of states from given force constants (5 atoms): 1 s on 4 vCPUs (AMD EPYC).", "phonopy, phonon dispersion from given force constants (5 atoms): 2 s on 4 vCPUs (AMD EPYC).", "Together these used 1.7 vCPU-hours."]}}